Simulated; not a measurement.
{"formula": "V2Ru3In", "space_group": "P4/mmm", "property": "magnetic moments under pressure", "method": {"name": "r²SCAN, from cells of slightly less and more volume with the shape and atoms relaxed, at 0 K", "program": "dft", "known_error": "In our tests of r²SCAN on three strongly magnetic metals, the net moment's fall with pressure was within 12% of the measured one in two of them, but three times too small in YFe₂, and in 29 crystals whose d ln m/d ln V was 1 or more, another meta-GGA found no magnetic order in half, and typically differed by a factor of two in the rest."}, "caution": "The crystal's structure or ground state is in some doubt; see the notes after the results.", "values": {"log_moment_slope_with_log_volume": 2.41, "hydrostatic_bulk_modulus_GPa": 205}, "structure": {"cell": {"a": 3.012, "c": 9.566}, "sites": [["V", "2g", 0, 0, 0.1598], ["Ru", "1c", 0.5, 0.5, 0], ["Ru", "2h", 0.5, 0.5, 0.2994], ["In", "1b", 0, 0, 0.5]], "relaxed_in": "r²SCAN", "starting_structure": "a calculated one from the Alexandria database"}, "ground_state": {"method": "r²SCAN", "program": "dft", "energy_above_hull_meV_per_atom": 0, "magnetic_order": "ferromagnetic", "kind_of_order_is_decided_in_this_method": false}, "notes_on_the_results": {"notes": ["With 2% less and more volume (steps of 0.02 in ln V), and the shape and atoms relaxed, in the same magnetic order, the pressure changes by +4.31 and −3.89 GPa, which is a bulk modulus of 205 GPa. Each 1% of volume changes a by 0.25% and c by 0.50%.", "The integral of the spin density's size, which is 0.20 μB per atom, changes by −5.73% when squeezed and by +3.89% when stretched, so d ln m/d ln V is 2.41. The net moment changes by −0.018 and −0.009 μB per formula unit.", "The remaining notes are on the crystal's structure and ground state.", "The magnetic order is undecided, since the lowest states are too close to rank with confidence. DFT often gives a metal weak moments that the real one lacks, so this one's may not be real."]}, "run_times": {"this_property": ["r²SCAN relaxation in a fixed cell, 5 runs (6 atoms, 1,014 k-points, spin-polarised): from 14 s (3 steps) to 19 s (4 steps) on 16 vCPUs (AMD EPYC), summing to 82 s."]}}